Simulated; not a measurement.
{"what": "The least recoil energy that knocks Ni off a surface, as in sputtering and in the ion step of plasma atomic layer etching", "surface": "bare Ni(111)", "kick": "It's given to the Ni atom, 50° from the outward normal, towards one azimuth that was drawn at random from those with no atom straight ahead.", "series": "Other records change the material, its ending, the modifier, its coverage, the kicked atoms or the angle.", "method": "Born–Oppenheimer molecular dynamics in plane-wave PAW DFT, with r²SCAN in VASP, a cutoff of 400 eV and no dipole correction. It has a shifted 2×2 mesh, Gaussian smearing of 0.2 eV, whose free energy it follows, and the PAW file Ni.", "search": "The kicked atoms are given one common velocity, and the rest start still, at 0 K. Velocity Verlet moves them on VASP's forces, with no thermostat and a time step that keeps each move under about 0.1 Å. As bonds stretch, the electrons are solved again from spin-polarised starts, and a lower state is taken. A trial near the threshold then goes back to about where that state became the lower. The energy that it still gains is added to the outward motion of the kicked atoms and their ligands. A trial ends once the leading atom has turned back, or has come clear, with whatever it carries, by 2.5 Å more than the covalent radii's sum and at least 4 Å, or by 0.8 Å less once it's over the whole slab and pulled by under 0.2 eV/Å. One that does neither in 1.6 ps or 700 steps, or that nears the slab's next image, counts as not leaving. One that is clear counts as leaving if it has energy to spare. That is its kinetic energy along the normal, less the binding that remains and the numerical drift of the total energy, of which a hot molecule, or one with atoms that weren't kicked, is charged only its rise's share. The binding comes from the slab and the fragment calculated apart, each neutral and as it stands. Kicks are tried until one that takes it off and one that doesn't lie within 6%. That assumes that a stronger kick never does less, which can fail where the atom runs into others or can take them with it. Where that seemed likely, a weaker kick was tried too.", "limits": "This is one site and one direction, and counts only the first flight. What leaves is taken to be neutral, and the electrons stay in their lowest state that was found. Their total spin is free to change, which a real flight may be too quick for, and would then cost more. There are no vibrations, which would spread the threshold, and no spin–orbit coupling, which would lower it for a heavy open-shell atom. It isn't the ion energy at which sputtering begins, since an ion passes on only part of its energy, and that has to be turned outwards.", "check_against_measurements": "Three thresholds in r²SCAN were checked against electron-beam damage. A threshold's largest part is the energy to free an atom, which was checked by 24 elements' cohesive energies, without zero-point or spin–orbit terms. In r²SCAN those are a mean of 0.36 eV (6%) off, and the differences between elements 0.51 eV (25%), of which 94% have the right sign. The three thresholds meet the marks that were set beforehand, but those differences miss theirs, of 20%, so a comparison between elemental solids is rough. Ni's own cohesive energy is 4.64 eV, 4.4% over the measured one (Kittel, 2005).", "slab": "Ni₆₀, over 62 Å². The slab was cut from the bulk crystal, with 5 atomic layers. The lowest 2 are held at the bulk's places. Its lattice is r²SCAN+rVV10's, from our DFT code. Its free atoms were relaxed in r²SCAN in VASP, to a largest force of 0.04 eV/Å. The relaxation was local, and in this one cell, so it can miss a reconstruction of the real face.", "threshold_in_r²SCAN": {"eV": 8.45, "between_eV": [8.438, 8.516], "found": "where the spare energy vanishes, by interpolation", "the_Ni_leaves_just_above_it_as": "Ni", "ratio_to_the_frozen_removal_energy": 1.43, "note": "After a kick of 8.438 eV, Ni comes clear, but too slowly along the normal to get away. It then still has 1.3 eV of sideways motion, and wasn't followed further, so it might bounce off, and a kick under this threshold remove it in the end."}, "the_kicked_atoms": {"about": "In r²SCAN, before the kick. Bonds are judged by distance, up to 1.25 times the covalent radii's sum, but none is counted between a compound's cations, and only one for an H on a non-metal. Bader's charges scatter by about 0.1 e between like atoms.", "kicked_mass_Da": 58.7, "depth_of_the_Ni_under_the_highest_atom_Å": 0.0, "bonds_to_the_rest_Å": {"Ni–Ni": [2.44, 2.44, 2.44, 2.45, 2.45, 2.45, 2.45, 2.45, 2.45]}, "in_the_way": "Going straight, a kicked Ni would pass 1.80 Å from Ni 59. They're 2.45 Å apart at rest, and their covalent radii sum to 2.48. So it probably has to squeeze past, and the threshold may not be a measure of its bonds alone.", "Bader_charges_e": {"the_kicked_Ni": -0.03, "mean_of_the_atoms_that_hold_it": {"Ni": -0.01}}, "the_slab's_moment_μB": 45.39}, "frozen_removal_energy": {"about": "The energy to take the kicked atoms far away with every atom frozen, theirs and the slab's, as single points on the r²SCAN structure. The slab and the free atoms are each neutral, and each the lowest that a few starting spins led to. The other methods start from r²SCAN's electronic states, and only rVV10 has long-range dispersion. Nothing relaxes, so it's more than a desorption energy.", "eV": {"r²SCAN": 5.91, "r²SCAN+rVV10": 6.18, "PBEsol": 6.76, "RPBE": 5.06}, "the_methods": "agree that it costs energy", "spread_eV": 1.7, "spread_%_of_r²SCAN's": 28.7, "moments_in_r²SCAN_μB": {"free Ni": 2, "the slab that is left": 44.51}, "note": "The slab that is left has 37.0 μB in PBEsol and 37.3 μB in RPBE."}, "trials_in_r²SCAN": [{"kick_eV": 7.998, "outcome": "the Ni turned back, while still moving fast sideways", "after_fs": 275, "steps_calculated": 84, "highest_rise_Å": 4.0, "drift_of_the_total_energy_%_of_the_kick": -0.2}, {"kick_eV": 8.438, "outcome": "Ni comes clear, but would fall back", "after_fs": 241, "steps_calculated": 82, "highest_rise_Å": 4.67, "kinetic_energy_along_the_normal_eV": 0.12, "binding_that_remains_eV": 0.12, "spare_eV": -0.02, "drift_of_the_total_energy_%_of_the_kick": 0.1}, {"kick_eV": 8.516, "outcome": "Ni leaves", "after_fs": 222, "steps_calculated": 85, "highest_rise_Å": 4.51, "kinetic_energy_along_the_normal_eV": 0.13, "binding_that_remains_eV": 0.16, "spare_eV": 0.15, "gained_by_changes_of_spin_state_eV": 0.01, "drift_of_the_total_energy_%_of_the_kick": -2.1}, {"kick_eV": 10.33, "outcome": "Ni leaves", "after_fs": 150, "steps_calculated": 70, "highest_rise_Å": 4.69, "kinetic_energy_along_the_normal_eV": 1.48, "binding_that_remains_eV": 0.13, "spare_eV": 1.37, "drift_of_the_total_energy_%_of_the_kick": -0.1}, {"kick_eV": 13.33, "outcome": "Ni leaves", "after_fs": 115, "steps_calculated": 68, "highest_rise_Å": 4.62, "kinetic_energy_along_the_normal_eV": 3.34, "binding_that_remains_eV": 0.13, "spare_eV": 3.4, "drift_of_the_total_energy_%_of_the_kick": -1.4}], "the_slowest_flight_that_left": {"about": "In r²SCAN, after the kick of 8.516 eV. The rise, the kinetic energy and the pull are along the normal, for the centre of mass of the kicked atoms with any ligands that hung on them, less any that have broken away. Their moment is that within the PAW spheres, which hold only part of it.", "columns": ["fs", "rise_Å", "kinetic_energy_eV", "the_cell's_potential_energy_eV", "pull_back_eV_per_Å", "moment_μB"], "rows": [[15.43, 0.51, 3.21, 1.75, -0.14, 0.9], [31.86, 1.07, 3.97, 2.55, -1.1, 0.99], [44.95, 1.55, 3.9, 3.04, 1.22, 1.15], [58.73, 2.02, 3.15, 3.95, 1.89, 1.22], [76.37, 2.54, 2.17, 4.58, 1.84, 1.34], [96.15, 3.01, 1.38, 5.12, 1.46, 1.46], [125.05, 3.54, 0.73, 5.66, 1.0, 1.58], [161.44, 4.01, 0.35, 6.2, 0.53, 1.62], [221.99, 4.51, 0.13, 6.45, 0.2, 1.6]], "hardest_pull_eV_per_Å": 1.91, "at_a_rise_of_Å": 2.25, "as_Ni_comes_clear": {"angle_from_the_normal_deg": 72, "kinetic_energy_of_its_sideways_motion_eV": 1.27, "kinetic_energy_of_the_slab_eV": 0.48, "largest_move_of_an_atom_of_the_slab_Å": 0.25}}, "least_energy_of_a_particle_that_could_give_the_kick": {"about": "By the kinematics of one elastic head-on collision, from the r²SCAN threshold. They hold only for one direct hit from behind the atom, as by an electron that has crossed a thin foil, and aren't thresholds for a plasma's ions.", "an_ion_eV": {"He": 35.3, "Ne": 11.1, "Ar": 8.76, "Kr": 8.72, "Xe": 9.89}, "an_electron_keV": 190.0}, "tests_of_the_method": {"The frozen removal energy in r²SCAN on a Γ-centred 5×5 mesh": {"eV": 5.89, "difference_eV": -0.01, "difference_%": -0.2}}, "structure": {"about": "In Å, with atoms counted from 0.", "cell": [[8.488, 0.0, 0.0], [-4.244, 7.351, 0.0], [0.0, 0.0, 22.0]], "symbols": ["Ni", "Ni", "Ni", "Ni", "Ni", "Ni", "Ni", "Ni", "Ni", "Ni", "Ni", "Ni", "Ni", "Ni", "Ni", "Ni", "Ni", "Ni", "Ni", "Ni", "Ni", "Ni", "Ni", "Ni", "Ni", "Ni", "Ni", "Ni", "Ni", "Ni", "Ni", "Ni", "Ni", "Ni", "Ni", "Ni", "Ni", "Ni", "Ni", "Ni", "Ni", "Ni", "Ni", "Ni", "Ni", "Ni", "Ni", "Ni", "Ni", "Ni", "Ni", "Ni", "Ni", "Ni", "Ni", "Ni", "Ni", "Ni", "Ni", "Ni"], "positions": [[-1.415, 2.45, 2.0], [-1.415, 4.901, 2.0], [-3.537, 6.126, 2.0], [0.707, 1.225, 2.0], [0.707, 3.675, 2.0], [2.829, 0.0, 2.0], [2.829, 2.45, 2.0], [2.829, 4.901, 2.0], [0.707, 6.126, 2.0], [4.951, 1.225, 2.0], [4.951, 3.675, 2.0], [7.073, 0.0, 2.0], [-0.707, 1.225, 4.001], [-0.707, 3.675, 4.001], [-2.829, 4.901, 4.001], [1.415, 0.0, 4.001], [1.415, 2.45, 4.001], [-0.707, 6.126, 4.001], [3.537, 1.225, 4.001], [3.537, 3.675, 4.001], [1.415, 4.901, 4.001], [5.659, 0.0, 4.001], [5.659, 2.45, 4.001], [3.537, 6.126, 4.001], [-0.001, -0.002, 6.008], [-0.001, 2.448, 6.008], [-2.123, 3.674, 6.008], [-2.123, 6.124, 6.008], [2.121, 1.223, 6.008], [0.0, 4.899, 6.008], [4.243, -0.002, 6.008], [4.243, 2.449, 6.008], [2.121, 3.674, 6.009], [2.121, 6.124, 6.009], [6.365, 1.223, 6.009], [4.243, 4.899, 6.008], [-3.54, 6.121, 8.025], [0.705, 1.221, 8.024], [-1.416, 2.446, 8.024], [-1.416, 4.896, 8.025], [2.826, -0.005, 8.025], [0.704, 3.671, 8.025], [0.704, 6.12, 8.025], [4.948, 1.221, 8.025], [2.828, 2.445, 8.025], [2.827, 4.897, 8.025], [7.072, -0.004, 8.024], [4.949, 3.671, 8.025], [-2.83, 4.898, 10.013], [1.413, -0.002, 10.011], [-0.709, 1.225, 10.012], [-0.707, 3.675, 10.012], [-0.707, 6.124, 10.013], [1.414, 2.448, 10.013], [1.415, 4.899, 10.011], [5.657, -0.001, 10.012], [3.536, 1.223, 10.011], [3.536, 3.674, 10.012], [3.536, 6.125, 10.012], [5.658, 2.45, 10.012]], "held_atoms": [0, 1, 2, 3, 4, 5, 6, 7, 8, 9, 10, 11, 12, 13, 14, 15, 16, 17, 18, 19, 20, 21, 22, 23], "kicked_atoms": [48], "direction_of_the_kick": [0.353, -0.68, 0.643], "moves_of_over_0.2_Å_by_the_end_of_the_trial_at_8.516_eV": {"Ni 37": [0.04, -0.2, 0.06], "Ni 38": [0.04, -0.11, 0.21], "Ni 46": [0.1, -0.17, 0.05], "Ni 48": [2.35, -4.31, 4.51], "Ni 49": [0.11, -0.17, 0.01], "Ni 50": [0.07, -0.18, 0.15], "Ni 53": [-0.04, -0.21, 0.12], "Ni 55": [0.16, -0.07, 0.15], "Ni 59": [-0.06, -0.17, 0.11]}}, "run_times": ["r²SCAN relaxation in VASP (60 atoms): 1,165 s on 32 vCPUs (Intel Xeon).", "single point in VASP (r²SCAN), 8 runs (59 to 60 atoms): 435 to 3,437 s each on 32 vCPUs (AMD EPYC, Intel Xeon).", "single points of a free atom or molecule in VASP, in several spin states (r²SCAN) (1 atoms): 456 s on 16 vCPUs (AMD EPYC).", "a leg of a r²SCAN trajectory in VASP, 25 runs (60 atoms): 2,860 to 15,988 s each on 32 vCPUs (AMD EPYC, Intel Xeon).", "single points in VASP (r²SCAN, r²SCAN+rVV10, PBEsol, RPBE), 2 runs (59 to 60 atoms): 1,264 to 1,386 s each on 32 vCPUs (AMD EPYC, Intel Xeon).", "single points of a free atom or molecule in VASP, in several spin states (r²SCAN, r²SCAN+rVV10, PBEsol, RPBE) (1 atoms): 834 s on 16 vCPUs (AMD EPYC).", "r²SCAN single point in VASP, with Bader's charges by critic2 (60 atoms): 608 s on 32 vCPUs (AMD EPYC)."]}